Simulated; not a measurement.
{"formula": "Cu2AsBr5", "space_group": "P1", "property": "effective masses", "method": {"name": "r²SCAN+rVV10 without spin–orbit coupling or phonons, as the bare bands' conductivity masses, averaged over each edge's carriers at 300 K", "program": "The DFT code and BoltzTraP2 26.3.1"}, "notes": ["A carrier's mass is the harmonic mean over directions.", "The distance to the next band is the least at one k-point, among the states within 0.1 eV of the edge.", "Coordinates of k are in the reciprocal axes of the conventional cell.", "The remaining notes are on the crystal's structure and ground state.", "r²SCAN binds monovalent Cu in halides too weakly against divalent Cu and the metal, by 0.3 to 0.5 eV for each Cu atom in our tests against measurement. So it makes the real CuCl, CuBr and CuI unstable, and halides with less Cu too stable.", "r²SCAN+rVV10 puts Cu's and Ag's filled d levels too high, so such a compound's gap is typically 1 to 2 eV too narrow, and can close."], "caution": "Some of these results are doubtful; see the notes after them.", "structure": {"cell": {"a": 6.256, "b": 6.791, "c": 6.768, "alpha": 96.7, "beta": 116.39, "gamma": 110.29}, "sites": [["Cu", "1a", 0, 0, 0], ["Cu", "1a", 0.5967, 0.3769, 1.0589], ["As", "1a", 0.8177, -0.0226, 0.5737], ["Br", "1a", 0.2145, 0.2652, 0.6443], ["Br", "1a", 0.4886, 0.1902, 0.2991], ["Br", "1a", 0.7169, 0.7654, 0.1368], ["Br", "1a", 0.9181, 0.3137, 0.993], ["Br", "1a", 1.0046, 0.7329, 0.7358]], "relaxed_in": "r²SCAN+rVV10", "starting_structure": "a calculated one from the Alexandria database"}, "values": {"electron_mass_mₑ": 1.5, "electron_masses_by_direction_mₑ": {"at 14° from [011]": 0.61, "at 14° from the normal to the bc plane": 2.7, "at 5° from [01−1]": 20}, "electron_density_of_states_mass_mₑ": 3.0, "effective_density_of_conduction_states_at_300_K_per_cm3": 1.3e+20, "conduction_bottom_at": "zone-boundary point k = (0.5, −0.5, 0)", "distance_to_the_next_conduction_band_eV": 0.91, "hole_mass_mₑ": 2.6, "hole_masses_by_direction_mₑ": {"at 16° from [01−1]": 1.7, "at 5° from [111]": 3.1, "at 15° from [1−10]": 3.8}, "hole_density_of_states_mass_mₑ": 3.2, "effective_density_of_valence_states_at_300_K_per_cm3": 1.4e+20, "valence_top_at": "Γ", "distance_to_the_next_valence_band_eV": 0.08}, "ground_state": {"method": "r²SCAN+rVV10", "program": "dft", "energy_above_hull_meV_per_atom": 96, "magnetic_order": "none"}, "notes_on_the_results": {"notes": ["The gap of these bands, 0.98 eV, is well under HSE06's with spin–orbit coupling, 1.75, so their edges may be other states than the real ones, or have other shapes.", "The remaining notes are on the crystal's structure and ground state.", "The crystal's relaxation moved far from the starting structure."], "on_the_method": {"known_error": "These bands' gap is far from HSE06's, which our tests don't cover, and a light band's mass can then be off by a factor of two or more."}}, "run_times": {"this_property": ["r²SCAN+rVV10 single point with band energies, 5 runs (8 atoms, 120 k-points): from 13 s (bands at 271 k-points) to 26 s (bands at 320 k-points) on 16 vCPUs (Intel Xeon), summing to 1.7 min.", "BoltzTraP2, band interpolation and Boltzmann transport (8 atoms, 4 bands, 660 irreducible k-points): 13 s on 4 vCPUs (AMD EPYC).", "Together these used 28 vCPU-minutes."]}}